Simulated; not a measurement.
{"formula": "Ba2PdCu3Sb4", "space_group": "P-4m2", "property": "orbital make-up of the electronic states", "method": {"name": "r²SCAN, with Löwdin's projections of the states", "program": "our DFT code", "known_error": "In our tests on 61 crystals, our DFT code and VASP agreed within 0.05 eV on a centre and 1 point on a share nine times in ten, but another choice of orbitals often changes a share by 10 to 60% of itself, and typically moves a centre by 0.1 eV, or by 0.3 for an early metal's d and 0.7 for a metal's p."}, "notes": ["Our DFT code projects the states on free atoms' orbitals, made orthogonal by Löwdin's method, and our own script averages over energy, so counts and shares are approximate.", "A shell's centre is the mean energy of the middle 80% of its filled states, over all its element's atoms, and its marks are the means around their 10% and 90% points. Its count includes its share of the bonds, so a formally empty shell has one too.", "Energies are from the Fermi level, and states are counted down to −12 eV, or −17 for Ba 5p, Sb 5s and Sb 5p. A shell may have gaps between its marks, so its centre is a mean and needn't be a level. Weight in a distant band can pull a mark far out, and the centre too.", "Densities of states are of both spins, and are converged to about 5%, except beside narrow peaks and in dips. Those at the Fermi level are averaged over about 0.1 eV, so beside a steep edge they take in its tail.", "The rest of the states lies in shells that aren't named, such as most elements' outer s, or in no orbital, as between the atoms. Most metals' empty p shells aren't projected on, so their neighbours' counts and shares take in part of that weight.", "The empty d shell of Ba is projected on for the shares, and not for the counts.", "The d shell of Ba is wide enough to take in part of the neighbours' states, so its weight at the Fermi level can be too high.", "These states are calculated without spin–orbit coupling, which would split Ba 5p and Sb 5p."], "values": {"filled_shells": {"Ba 5p": {"electrons_per_atom": 6.0, "centre_eV": -13.56, "lower_mark_eV": -13.7, "upper_mark_eV": -12.7}, "Pd 4d": {"electrons_per_atom": 9.4, "centre_eV": -2.94, "lower_mark_eV": -4.2, "upper_mark_eV": -1.3}, "Cu 3d": {"electrons_per_atom": 9.8, "centre_eV": -3.07, "lower_mark_eV": -3.9, "upper_mark_eV": -2.1}, "Sb 5s": {"electrons_per_atom": 1.8, "centre_eV": -9.46, "lower_mark_eV": -11.0, "upper_mark_eV": -4.3}, "Sb 5p": {"electrons_per_atom": 4.0, "centre_eV": -2.97, "lower_mark_eV": -5.6, "upper_mark_eV": -0.6}}, "states_at_the_fermi_level_per_eV_per_atom": 0.39, "mean_states_per_eV_per_atom_in_ranges_from_the_fermi_level": {"−1.5 to 0 eV": 0.51, "−0.3 to 0 eV": 0.36, "0 to 0.3 eV": 0.4, "0 to 1.5 eV": 0.24}, "shares_at_the_fermi_level_percent": {"Sb 5p": 53, "Ba 5d": 14, "Pd 4d": 11, "Cu 3d": 11, "Sb 5s": 4, "the rest": 7}, "states_at_the_fermi_level_per_eV_per_atom_of_its_element": {"Ba 5d": 0.27, "Pd 4d": 0.44, "Cu 3d": 0.14, "Sb 5s": 0.037, "Sb 5p": 0.52}}, "structure": {"cell": {"a": 4.734, "c": 10.652}, "sites": [["Ba", "2g", 0, 0.5, 0.2421], ["Pd", "1a", 0, 0, 0], ["Cu", "1b", 0.5, 0.5, 0], ["Cu", "2g", 0, 0.5, 0.6246], ["Sb", "1c", 0.5, 0.5, 0.5], ["Sb", "1d", 0, 0, 0.5], ["Sb", "2g", 0, 0.5, 0.8746]], "relaxed_in": "r²SCAN", "starting_structure": "a calculated one from the Alexandria database"}, "ground_state": {"method": "r²SCAN", "program": "our DFT code", "energy_above_hull_meV_per_atom": 29, "magnetic_order": "none"}, "notes_on_the_results": {"notes": ["Within 1.5 eV of the Fermi level the density of states, per eV and atom and averaged over about 0.1 eV, is highest (0.67) at the lower end of that range. Within 1.5 eV of the Fermi level it is lowest (0.15) at +1.10 eV."]}, "run_times": {"this_property": ["Our DFT code, r²SCAN single point with density of states, 2 runs (10 atoms, 256 k-points, 1,372-point k-mesh for the density of states): 49 to 51 s each on 16 vCPUs (AMD EPYC).", "Of these, the runs added for the analysis of the shells (methods run: r²SCAN) used 14 vCPU-minutes.", "Of these, the runs added for the analysis of the Fermi level (methods run: r²SCAN) used 13 vCPU-minutes.", "A calculation may also rest on runs that weren't added for it."]}}